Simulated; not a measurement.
{"formula": "C5H7FO4", "space_group": "P2_1/c", "property": "spin–orbit splittings at the band edges", "method": {"name": "r²SCAN with spin–orbit coupling", "program": "dft", "known_error": "In our tests on 11 semiconductors with no atom heavier than tellurium, r²SCAN's split-off energies were typically 5% under the measured ones (in Carrier and Wei, arXiv:cond-mat/0403409), while its gaps are usually too narrow, and its spin splittings have had only one test against measurement (Sakano et al., arXiv:1205.3005)."}, "notes": ["The bands, and so the gap, were made self-consistent with spin–orbit coupling, with no atom moved.", "The crystal has an inversion, which with time reversal keeps every level twofold, so no band's spins are split.", "Coordinates of k are in the reciprocal axes of the conventional cell.", "The remaining notes are on the crystal's structure and ground state.", "In a crystal of molecules, the gap in r²SCAN+rVV10 was typically 35 to 45% narrower than by G₀W₀ in our tests."], "values": {"r²SCAN_gap_without_the_coupling_eV": 5.27, "r²SCAN_gap_with_the_coupling_eV": 5.27, "valence_top_at": "near k = (0.5, 0.08, 0)", "conduction_bottom_at": "Γ", "valence_spin_splitting_meV": 0, "valence_spin_splitting_coefficient_α_eV_Å": 0, "conduction_spin_splitting_meV": 0, "conduction_spin_splitting_coefficient_α_eV_Å": 0}, "structure": {"cell": {"a": 6.057, "b": 10.38, "c": 9.189, "beta": 93.1}, "sites": [["C", "4e", 0.0136, 0.1208, 0.2381], ["C", "4e", 0.0679, 0.5007, 0.1849], ["C", "4e", 0.0777, 0.6373, 0.419], ["C", "4e", 0.3787, 0.1049, 0.6023], ["C", "4e", 0.4034, 0.6581, 0.5676], ["H", "4e", 0.0316, 0.7062, 0.1999], ["H", "4e", 0.3132, 0.1115, 0.4901], ["H", "4e", 0.3392, 0.1922, 0.661], ["H", "4e", 0.3427, 0.583, 0.6376], ["H", "4e", 0.3721, 0.7529, 0.6133], ["H", "4e", 0.4217, 0.1457, 0.9494], ["H", "4e", 0.4443, 0.5879, 0.8922], ["O", "4e", 0.0384, 0.1413, 0.9781], ["O", "4e", 0.0542, 0.5841, 0.8602], ["O", "4e", 0.2836, 0.5056, 0.1718], ["O", "4e", 0.2947, 0.648, 0.4239], ["F", "4e", 0.2406, 0.1143, 0.2381]], "relaxed_in": "r²SCAN+rVV10", "starting_structure": "a measured one from the Crystallography Open Database"}, "ground_state": {"method": "r²SCAN+rVV10", "program": "dft", "energy_above_hull_meV_per_atom": 251, "magnetic_order": "none"}, "notes_on_the_results": {"notes": ["Without the coupling, neither edge is a threefold level that lies clear of the other bands, so no split-off energy is given.", "The remaining notes are on the crystal's structure and ground state.", "Its volume ends 6% smaller than in the measured structure from which it began. The calculation leaves out thermal and zero-point expansion."]}, "run_times": {"this_property": ["r²SCAN single point, 2 runs (68 atoms): 8 s (20 k-points) and 22 s (72 k-points) on 16 vCPUs (AMD EPYC).", "r²SCAN single point with band energies, 2 runs (68 atoms, 20 k-points): 10 s (bands at 10 k-points) and 21 s (bands at 75 k-points) on 16 vCPUs.", "r²SCAN+SOC single point with band energies (68 atoms, 20 k-points, with a search for the band edges over many further k-points): 27 s on 16 vCPUs (AMD EPYC).", "Together these used 23 vCPU-minutes."]}}